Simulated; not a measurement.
{"film": "amorphous In–Zn oxide (In:Zn = 1:2)", "defect": "one added H", "method": "Plane-wave PAW DFT in VASP 6.6.1, with the potentials In_d, Ga_d_GW, Zn, O and H, at 450 eV, in a periodic amorphous cell of about 72 metal atoms, made self-consistent at the one k-point (¼, ¼, ¼). Each run begins with a rough one in PBEsol, which in a charged cell gives a BRMIX warning, as it starts from neutral atoms. Every run is a single point at a structure that r²SCAN relaxed in our DFT code, in a cell that a learned potential had quenched. A defect's structure is a minimum from a search about one site. It needn't be the lowest there, nor its charge the stable one. The cell has one defect for about 100 O, and a uniform background cancels any charge. Its O are matched to the perfect film's by the least movement, which also names any vacant site, and a distance from the defect is from the nearest of that site and its H. r²SCAN and LAK are meta-GGAs, and HSE06 is a screened hybrid. A quadrupole coupling, as NMR sees it, is C_Q = eQV_zz/h, where V_zz is the largest principal value in size of the electric field gradient at the nucleus, with the atoms at rest and no spin. η is that tensor's asymmetry, from 0 to 1, and near 1 the sign of C_Q means little. Q is 2.85783 for ²H, −25.58 for ¹⁷O, 772 for ¹¹⁵In, 107 for ⁷¹Ga and 122 for ⁶⁷Zn, in mb (Pyykkö, Mol. Phys. 116, 1328, 2018), the last good to 8%. The cores are frozen, so their polarisation is left out. The atoms described are any H, any hydroxyl's O, the nearest metal to any H on metal and, where electrons are trapped, the nearby metal or pair of metals whose spheres gain most s electrons in r²SCAN. Beside an H, those must also match the metals that hold the electrons in our DFT code. If that leaves no O or no metal, the most changed one is added, which is that within 4 Å whose 1s level the defect moves most, up or down. In, Ga and Zn count as bonded to O within 2.65, 2.35 and 2.5 Å, and to H within 2.45, 2.2 and 2.25, and H to O within 1.3.", "film's_making": "The film is modelled by 7 cubic, periodic and stoichiometric cells of 156 atoms, with no surface and no hydrogen of their own. A learned potential cooled each from a melt, at 10 K/ps from 1,900 to 700 K, at no pressure. 1 more of this film's cells was dropped for beginning to crystallise. r²SCAN relaxed the cells to zero pressure, though a cube keeps a shear stress of about 1 GPa, and aged them: it put a vacancy (neutral, and +2) or a proton at each O, or a hydride beside each metal atom, relaxed, undid that and relaxed again, and kept any form that was over 0.04 eV lower with no O–O or metal–metal bond. A wider search can still find lower ones. A sputtered or ALD film isn't made so, and its structure may differ.", "known_errors": "Against PySCF's r²SCAN with all electrons in 11 small molecules, the gradients at In, Ga and Zn were on average 10 to 12% too small with the usual potentials, and 2 to 4% with semicore ones, which free the next s and p shells. With either they were about 4% too small at O, and 3% too large at H. In four cells of amorphous InGaZnO₄, semicore potentials raised In's by 10%, Ga's by 9% and Zn's by 4%. No value here is corrected for that. In five defects' cells with the usual potentials, a cutoff of 600 eV or four k-points moved an element's in r²SCAN by under 1% on average. No larger cell was tried, and no second code has repeated a film.", "lab_check": "Against seven measured couplings of Zn, Ga and O in crystalline oxides and hydroxides, r²SCAN's median miss was 20%, which misses our bar of 15%, LAK's 20% and HSE06's 18%. r²SCAN's were 20 to 26% too small at three Ga, 43% at the one Zn, and up to 17% too large at three O. With semicore potentials, which we tried afterwards, its median miss was 18%. We found none at In or H, or in a film.", "series": "Quadrupole couplings: added H atoms in amorphous In–Zn oxide (In:Zn = 1:2)", "cell": {"name": "cell 2, site 96", "atoms_with_no_defect": "In24 Zn48 O84", "side_Å": 12.53, "film's_density_g/cm³": 6.17}, "charge": "−1", "hydrogen_is": "H on metal", "atoms_within_4_Å_of_the_defect_or_described_below,_by_their_numbers_in_this_cell,_xyz_in_Å": "H 156: 0.00 0.00 0.00; Zn 42: -0.20 1.66 -0.24; Zn 56: -0.52 -1.72 -0.29; In 20: 1.19 0.13 1.77; O 134: 1.36 -2.12 -0.22; O 135: -0.49 1.26 2.19; O 98: 0.63 1.52 -2.00; O 110: -1.63 -1.54 1.32; O 129: 2.66 0.96 0.58; O 96: -2.18 2.11 -0.15; Zn 33: -2.08 0.12 2.34; O 105: -2.02 -0.09 -2.72; O 150: -1.16 -2.63 -1.91; O 80: 1.20 -1.73 2.74; O 126: 0.48 3.46 0.44; Zn 49: -0.64 -1.25 -3.41; In 14: 2.49 1.04 -2.60; In 18: -3.28 1.07 -1.55; Zn 38: 2.33 -2.31 -1.87; Zn 63: -0.75 -2.49 2.78; Zn 48: 3.91 -0.36 -0.09", "about_this_form": ["This form came from a search for H on metal, which usually isn't the lowest at this charge: in r²SCAN a hydroxyl beside a metal–metal bond is often lower."], "nuclei": [{"nucleus": "²H of atom 156", "is": "an H on metal", "neighbours_(and_how_many_O_each_metal_has)": "Zn at 1.69 Å (4 O), Zn at 1.82 Å (3 O), In at 2.13 Å (4 O); nearest O at 2.53 and 2.58 Å", "C_Q_MHz": {"r²SCAN": 0.053, "LAK": 0.054, "HSE06": 0.056}, "η": {"r²SCAN": 0.61, "LAK": 0.62, "HSE06": 0.61}}, {"nucleus": "¹⁷O of atom 135", "is": "the most changed O within 4 Å", "neighbours_(and_how_many_O_each_metal_has)": "Zn at 1.96 Å (4 O), In at 2.07 Å (4 O), In at 2.12 Å (6 O), Zn at 2.49 Å (4 O)", "from_the_defect_Å": 2.58, "in_the_perfect_film": "Zn at 2.04 Å (4 O), Zn at 2.05 Å (4 O), In at 2.08 Å (5 O), In at 2.26 Å (6 O)", "moved_from_there_Å": 0.43, "in_the_perfect_film_in_r²SCAN": {"C_Q_MHz": -2.2, "η": 0.76}, "C_Q_MHz": {"r²SCAN": 4.87, "LAK": 4.54, "HSE06": 5.13}, "η": {"r²SCAN": 0.15, "LAK": 0.18, "HSE06": 0.13}}, {"nucleus": "⁶⁷Zn of atom 42", "is": "the nearest metal to an H on metal", "neighbours": "O at 1.95, 2.03, 2.04 and 2.49 Å; H at 1.69 Å; nearest metal In at 2.89 Å", "from_the_defect_Å": 1.69, "in_the_perfect_film": "O at 1.90, 2.02, 2.03 and 2.05 Å; nearest metal In at 3.01 Å", "moved_from_there_Å": 0.18, "in_the_perfect_film_in_r²SCAN": {"C_Q_MHz": -20.8, "η": 0.87}, "C_Q_MHz": {"r²SCAN": 18.8, "LAK": 19.3, "HSE06": 19.3}, "η": {"r²SCAN": 0.38, "LAK": 0.36, "HSE06": 0.37}}], "other_atoms_within_4_Å": {"columns": "the atom (and its neighbours), its distance from the defect in Å, C_Q in MHz in the perfect film in r²SCAN, the same here in r²SCAN, LAK and HSE06, and η here in r²SCAN", "rows": ["Zn 56 (3 O and 1 H, was 3 O) 1.82 53.0 31.5 32.0 32.0 0.23", "In 20 (4 O and 1 H, was 5 O) 2.13 280 251 247 263 0.24", "O 134 (InZn2, was In2Zn2) 2.53 2.02 4.23 3.89 4.43 0.17", "O 98 (InZn2) 2.59 4.78 -4.54 -4.26 -4.80 0.94", "O 110 (InZn3) 2.60 -2.99 -2.79 -2.72 -2.78 0.84", "O 129 (InZn2) 2.89 2.40 2.56 2.36 2.68 0.64", "O 96 (In2Zn2) 3.04 3.44 3.42 3.22 3.55 0.67", "Zn 33 (4 O) 3.13 26.0 29.5 30.2 29.8 0.03", "O 105 (In2Zn2) 3.39 -3.90 -3.82 -3.60 -3.97 0.92", "O 150 (Zn4) 3.45 3.24 2.65 2.62 2.69 0.10", "O 80 (In2Zn2) 3.45 0.80 -0.97 -0.94 -1.09 0.55", "O 126 (In2Zn2) 3.52 -3.01 -2.76 -2.68 -2.79 0.41", "Zn 49 (4 O) 3.69 40.6 41.7 42.6 42.2 0.49", "In 14 (4 O) 3.75 216 240 237 255 0.78", "In 18 (5 O) 3.78 -113 -108 -106 -115 0.53", "Zn 38 (4 O) 3.78 -10.5 -13.0 -13.1 -13.5 0.72", "Zn 63 (4 O) 3.80 17.9 17.1 17.3 17.8 0.93", "Zn 48 (4 O) 3.92 9.3 -11.4 -11.6 -11.9 0.64"]}, "run_times": ["r²SCAN ground state, with core levels and field gradients, in VASP, 2 runs (156 to 157 atoms): 508 to 560 s each on 16 vCPUs (AMD EPYC, Intel Xeon).", "LAK ground state, with core levels and field gradients, in VASP (157 atoms): 723 s on 16 vCPUs (AMD EPYC).", "HSE06 ground state, with core levels and field gradients, in VASP (157 atoms): 1,589 s on 16 vCPUs (Intel Xeon)."]}